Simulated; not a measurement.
{"material": "amorphous SiO₂/largely crystalline HfO₂ with an oxide layer of 75% Ce and 25% Gd", "family": "dipole layers between amorphous silica and largely crystalline hafnia", "design": {"dopant": "Ce", "codopant": "Gd", "share": 25}, "added_cations_1e14_per_cm2": {"Ce": 5.44, "Gd": 1.81}, "method": "Learned potentials made this structure. NEP89 quenched the two films, and PET-MAD relaxed them, and then, with every mass set to 25 u, melted the middle of the stack at 5000 K, held it at 3200 K for 4.5 ps, cooled it to 1400 K in 9 ps and then to 100 K, and relaxed it. r²SCAN in VASP at 420 eV (PAW, Γ point, dipole correction) then relaxed it for up to 12 steps, towards 0.12 eV/Å. Atoms tagged 0 stayed where the potentials put them, and those tagged 2 moved as one body. A threshold shift is the vacuum step of a blank, which is the same stack with a layer of HfO₂, less this stack's. The learned potential is poor for open 4f shells, so it melted Y in place of Gd, and only the DFT relaxation tells the two apart. There Gd is trivalent, with its 4f electrons held in the core, so their levels are left out of the gap. Our DFT code has no PAW file of Eu, Gd or Yb with 4f in the core, so VASP calculated these cells. The undoped ones are our DFT code's.", "check_against_measurements": "This method missed its check: for six elements, differences between mean shifts were 0.32 V off, where 0.25 was allowed and predicting no change gives 0.44. That supports a large change's direction, and not its size. The other quantities are unchecked. No measured shift was compared for Ce. Measured with Gd alone, in other stacks: about −0.35 V from a cap of unknown dose, though +0.11 V without the gate's silicon overlayer (Caraveo-Frescas et al., Applied Physics Letters, 2012).", "limits": "There is no silicon channel, gate metal or fixed charge, and the layer was put at the interface by hand. The potentials have no explicit long-range electrostatics. PET-MAD's energies favour large dipoles more than r²SCAN's do, so it probably exaggerates differences between layers. The slab's free faces can set its gap. The melt's height is fixed by an assumed volume for each oxide, which the added thickness mostly repeats.", "note": "This is one small glass. Its step scatters from glass to glass by 0.6 to 1.2 V, depending on the layer, so only the mean of many is a prediction. A state's shares are of its weight inside VASP's PAW spheres, and another division would give other shares.", "zero_of_the_shifts": "The blank only adds HfO₂ to HfO₂, which should shift nothing, yet its vacuum step lies 0.26 ± 0.05 V from that of the stack with no layer, for an unknown cause. So the zero of these shifts is unsure by about that much, and those from the blank were mostly more negative than the measured ones.", "threshold_shift_of_all_cells_V": {"mean": -0.508, "standard_error": 0.065, "cells": 121, "mean_from_the_stack_with_no_layer": -0.233}, "r2SCAN": {"vacuum_step_hafnia_less_silica_eV": -0.693, "slab_gap_eV": 0.904, "highest_filled_state_shares": {"O": 0.92, "Si": 0.0, "Hf": 0.07, "Gd": 0.0, "Ce": 0.0}, "lowest_empty_state_shares": {"O": 0.01, "Si": 0.0, "Hf": 0.0, "Gd": 0.0, "Ce": 0.99}, "threshold_shift_V": -0.323, "largest_force_left_eV_per_angstrom": 0.176, "dopants": {"Ce": {"effective_coordination_number": 5.99, "oxygen_bond_angstrom": 2.294, "share_of_its_oxygens_on_Si": 0.64, "share_of_its_oxygens_on_Hf": 0.36}, "Gd": {"effective_coordination_number": 5.81, "oxygen_bond_angstrom": 2.346, "share_of_its_oxygens_on_Si": 0.55, "share_of_its_oxygens_on_Hf": 0.45}}, "Si_O_Si_bridges": 38, "oxygens_on_one_Si": 20, "O_O_bonds": 0}, "structure_from_the_learned_potentials": {"cell_angstrom": [10.5, 10.5, 30.0], "elements": "O Si O O O Si Si Si Si O O Si O O O O Si O O O O O O Si O Si O O O O O Si O O O O Si O O Si O O Si O Si Si O O O Si Si Si Si O Si Si O Si O O O Si Si O O O O O O O O O O Hf O O O Hf Hf Hf O O O Hf O O O O Hf Hf Hf Hf O Hf Hf O O O O O Hf Hf O O O Hf Hf Hf O O O O O O O Hf O O O O O O O Hf O O Hf Hf Hf O O Hf O O O O Hf O O O O O O Hf O O Gd O Ce O O Ce Gd Ce Ce O O O O O O O Ce O O O Ce", "tags": "10011101111111000001100011010111011110101011100001010001110100000111000122221112212121111111212211222121222122221112111221121212211122112211221211111111111111111111111", "positions_angstrom": [[5.195, 9.374, 12.812], [4.524, 10.298, 6.103], [1.972, 4.996, 6.649], [3.106, 10.39, 10.036], [2.294, 3.063, 10.461], [1.809, 2.305, 11.787], [3.104, 3.962, 7.22], [8.046, 6.838, 11.349], [5.424, 8.529, 11.444], [1.015, 8.801, 10.245], [6.984, 8.04, 11.571], [8.861, 2.168, 13.935], [1.074, 0.868, 11.338], [4.82, 2.655, 10.337], [4.598, 0.019, 7.741], [3.506, 0.895, 5.44], [0.924, 6.164, 7.114], [7.426, 4.479, 6.496], [9.435, 8.549, 8.813], [7.269, 3.496, 10.902], [8.49, 9.785, 12.679], [1.912, 10.171, 7.045], [0.801, 6.593, 8.684], [9.848, 1.529, 6.448], [7.476, 1.427, 14.447], [3.638, 6.16, 12.206], [3.828, 8.836, 5.879], [6.638, 1.002, 11.553], [4.62, 3.964, 6.552], [8.683, 3.788, 14.024], [4.088, 4.921, 11.232], [0.022, 7.692, 9.643], [3.237, 8.404, 8.398], [5.333, 7.024, 17.141], [4.591, 6.162, 13.559], [6.363, 9.571, 15.259], [1.879, 9.94, 11.002], [7.57, 10.186, 7.696], [1.017, 5.342, 15.284], [2.565, 8.672, 6.923], [8.996, 1.763, 12.333], [9.697, 3.078, 6.854], [6.046, 2.544, 11.403], [4.212, 7.446, 11.362], [6.587, 6.152, 16.553], [2.15, 1.126, 6.323], [9.974, 0.565, 7.761], [9.91, 5.659, 6.73], [6.497, 2.114, 7.084], [3.669, 3.834, 10.131], [7.138, 0.727, 6.513], [8.261, 0.509, 11.629], [8.919, 4.444, 7.202], [8.658, 4.427, 8.821], [4.135, 9.626, 9.026], [7.319, 4.534, 9.683], [5.388, 9.23, 9.959], [0.913, 6.947, 15.642], [6.092, 4.233, 8.698], [2.221, 9.395, 12.474], [2.488, 2.455, 7.219], [8.942, 10.105, 8.579], [6.124, 3.7, 7.155], [1.508, 7.546, 6.44], [8.492, 1.073, 5.668], [7.219, 6.017, 10.233], [8.698, 0.202, 10.089], [9.613, 7.023, 10.837], [3.309, 4.565, 8.685], [6.03, 0.002, 5.567], [0.724, 1.404, 5.59], [2.924, 1.777, 12.867], [3.534, 2.748, 22.742], [5.284, 3.864, 23.023], [0.038, 5.274, 22.541], [5.278, 5.235, 24.492], [0.347, 6.904, 19.466], [7.159, 10.355, 20.428], [7.074, 5.074, 20.413], [7.037, 1.281, 24.133], [7.035, 0.024, 22.551], [3.347, 1.839, 18.315], [1.783, 10.485, 24.505], [6.836, 10.461, 17.156], [7.032, 7.998, 22.734], [5.63, 6.357, 19.859], [1.55, 9.286, 20.78], [6.82, 6.821, 15.042], [1.628, 8.356, 19.039], [1.836, 2.858, 19.27], [9.07, 7.717, 18.396], [10.346, 5.287, 20.435], [3.523, 5.275, 22.542], [8.869, 2.615, 18.885], [8.788, 3.863, 23.026], [8.781, 5.238, 24.493], [1.814, 4.486, 20.771], [5.262, 4.092, 20.916], [8.79, 10.485, 24.503], [5.285, 10.486, 24.506], [5.282, 9.116, 23.033], [3.768, 5.405, 20.356], [3.532, 0.024, 22.549], [0.119, 9.606, 14.964], [0.037, 2.748, 22.744], [3.528, 6.526, 24.127], [1.785, 3.865, 23.03], [0.084, 0.247, 20.461], [0.036, 0.026, 22.545], [0.031, 8.0, 22.737], [5.288, 2.428, 24.553], [1.777, 7.678, 24.556], [7.21, 3.812, 18.832], [5.692, 2.993, 12.919], [5.47, 9.208, 20.762], [3.536, 1.279, 24.133], [4.878, 9.563, 17.594], [0.294, 7.444, 17.068], [7.225, 8.964, 18.774], [1.787, 2.428, 24.56], [5.283, 7.676, 24.555], [8.537, 6.423, 19.992], [10.488, 3.961, 18.916], [7.03, 6.528, 24.122], [10.097, 1.617, 14.79], [7.027, 5.274, 22.537], [3.454, 0.423, 16.919], [8.783, 9.116, 23.029], [0.037, 1.277, 24.133], [7.935, 6.428, 17.383], [3.517, 4.266, 18.81], [5.213, 8.151, 19.023], [7.039, 2.749, 22.739], [8.778, 7.678, 24.554], [8.837, 9.36, 20.968], [8.405, 1.397, 17.327], [1.781, 9.116, 23.03], [3.53, 7.999, 22.743], [6.392, 1.049, 18.942], [1.816, 1.159, 15.977], [1.781, 5.236, 24.504], [8.786, 2.429, 24.56], [8.758, 1.321, 20.355], [0.031, 6.53, 24.127], [0.79, 3.285, 12.577], [0.283, 1.535, 18.582], [6.678, 4.814, 13.909], [3.323, 7.316, 19.462], [4.488, 7.997, 15.022], [2.05, 6.052, 12.488], [5.344, 1.404, 16.374], [0.173, 5.177, 13.339], [5.312, 3.007, 17.971], [10.39, 0.245, 16.796], [8.481, 8.59, 14.472], [10.24, 7.21, 14.455], [8.24, 6.088, 12.759], [2.424, 7.579, 15.436], [6.173, 4.605, 16.219], [10.236, 9.452, 18.805], [3.706, 10.169, 14.943], [8.553, 9.235, 16.638], [1.588, 0.327, 13.958], [2.108, 9.675, 17.675], [8.802, 3.988, 20.925], [1.514, 1.692, 20.755], [5.506, 0.79, 14.003]]}, "structure_after_r2SCAN": {"cell_angstrom": [10.5, 10.5, 30.0], "elements": "O Si O O O Si Si Si Si O O Si O O O O Si O O O O O O Si O Si O O O O O Si O O O O Si O O Si O O Si O Si Si O O O Si Si Si Si O Si Si O Si O O O Si Si O O O O O O O O O O Hf O O O Hf Hf Hf O O O Hf O O O O Hf Hf Hf Hf O Hf Hf O O O O O Hf Hf O O O Hf Hf Hf O O O O O O O Hf O O O O O O O Hf O O Hf Hf Hf O O Hf O O O O Hf O O O O O O Hf O O Gd O Ce O O Ce Gd Ce Ce O O O O O O O Ce O O O Ce", "tags": "10011101111111000001100011010111011110101011100001010001110100000111000122221112212121111111212211222121222122221112111221121212211122112211221211111111111111111111111", "positions_angstrom": [[5.189, 9.357, 12.808], [4.524, 10.298, 6.103], [1.972, 4.996, 6.649], [3.111, 10.405, 10.023], [2.27, 3.077, 10.442], [1.828, 2.292, 11.769], [3.104, 3.962, 7.22], [8.066, 6.841, 11.356], [5.426, 8.507, 11.443], [1.025, 8.809, 10.209], [6.984, 8.026, 11.586], [8.861, 2.189, 13.888], [1.075, 0.862, 11.316], [4.803, 2.642, 10.302], [4.598, 0.019, 7.741], [3.506, 0.895, 5.44], [0.924, 6.164, 7.114], [7.426, 4.479, 6.496], [9.435, 8.549, 8.813], [7.251, 3.504, 10.899], [8.482, 9.817, 12.652], [1.912, 10.171, 7.045], [0.801, 6.593, 8.684], [9.848, 1.529, 6.448], [7.475, 1.473, 14.418], [3.646, 6.131, 12.212], [3.828, 8.836, 5.879], [6.622, 1.01, 11.518], [4.62, 3.964, 6.552], [8.728, 3.808, 14.019], [4.098, 4.903, 11.228], [0.028, 7.695, 9.634], [3.237, 8.404, 8.398], [5.367, 7.158, 17.052], [4.598, 6.142, 13.559], [6.337, 9.641, 15.211], [1.882, 9.94, 10.974], [7.57, 10.186, 7.696], [1.059, 5.35, 15.383], [2.565, 8.672, 6.923], [8.977, 1.805, 12.281], [9.697, 3.078, 6.854], [6.024, 2.548, 11.372], [4.214, 7.426, 11.377], [6.648, 6.309, 16.481], [2.15, 1.126, 6.323], [9.974, 0.565, 7.761], [9.91, 5.659, 6.73], [6.497, 2.114, 7.084], [3.658, 3.829, 10.119], [7.138, 0.727, 6.513], [8.246, 0.53, 11.601], [8.919, 4.444, 7.202], [8.658, 4.427, 8.821], [4.135, 9.626, 9.026], [7.318, 4.543, 9.677], [5.381, 9.21, 9.963], [0.95, 6.966, 15.692], [6.092, 4.233, 8.698], [2.211, 9.367, 12.439], [2.488, 2.455, 7.219], [8.942, 10.105, 8.579], [6.124, 3.7, 7.155], [1.508, 7.546, 6.44], [8.492, 1.073, 5.668], [7.228, 6.019, 10.244], [8.694, 0.215, 10.074], [9.618, 7.043, 10.831], [3.309, 4.565, 8.685], [6.03, 0.002, 5.567], [0.724, 1.404, 5.59], [2.989, 1.742, 12.787], [3.516, 2.854, 22.582], [5.266, 3.97, 22.863], [0.019, 5.38, 22.381], [5.259, 5.341, 24.332], [0.283, 7.112, 19.528], [7.158, 10.478, 20.309], [7.037, 5.17, 20.288], [7.019, 1.387, 23.972], [7.016, 0.131, 22.39], [3.325, 1.925, 18.26], [1.765, 10.591, 24.344], [6.821, 10.605, 17.071], [7.013, 8.104, 22.573], [5.61, 6.481, 19.76], [1.549, 9.419, 20.626], [6.827, 6.939, 14.95], [1.607, 8.448, 18.904], [1.82, 2.999, 19.137], [9.024, 7.898, 18.472], [10.328, 5.398, 20.309], [3.504, 5.381, 22.381], [8.873, 2.755, 18.808], [8.769, 3.969, 22.866], [8.762, 5.344, 24.333], [1.794, 4.598, 20.625], [5.233, 4.185, 20.744], [8.771, 10.592, 24.342], [5.266, 10.592, 24.346], [5.263, 9.222, 22.873], [3.746, 5.522, 20.216], [3.513, 0.13, 22.389], [0.09, 9.604, 14.905], [0.018, 2.854, 22.584], [3.509, 6.632, 23.966], [1.766, 3.972, 22.869], [0.112, 0.382, 20.331], [0.018, 0.132, 22.385], [0.012, 8.106, 22.576], [5.27, 2.534, 24.392], [1.758, 7.784, 24.396], [7.225, 3.939, 18.704], [5.668, 2.986, 12.891], [5.457, 9.329, 20.637], [3.517, 1.385, 23.972], [4.869, 9.684, 17.526], [0.366, 7.526, 17.11], [7.197, 9.094, 18.666], [1.769, 2.534, 24.4], [5.264, 7.782, 24.394], [8.486, 6.512, 19.893], [10.474, 4.111, 18.774], [7.011, 6.635, 23.962], [10.106, 1.611, 14.711], [7.009, 5.38, 22.377], [3.438, 0.529, 16.868], [8.764, 9.222, 22.869], [0.018, 1.383, 23.973], [8.008, 6.657, 17.264], [3.469, 4.418, 18.652], [5.18, 8.272, 18.949], [7.02, 2.855, 22.579], [8.759, 7.784, 24.393], [8.804, 9.408, 20.783], [8.384, 1.534, 17.255], [1.762, 9.222, 22.87], [3.512, 8.105, 22.582], [6.365, 1.165, 18.843], [1.844, 1.26, 15.871], [1.763, 5.342, 24.343], [8.767, 2.535, 24.399], [8.758, 1.406, 20.233], [0.012, 6.636, 23.966], [0.827, 3.234, 12.621], [0.262, 1.688, 18.478], [6.682, 4.843, 13.883], [3.3, 7.419, 19.328], [4.513, 8.076, 14.958], [2.062, 6.019, 12.501], [5.323, 1.507, 16.277], [0.207, 5.138, 13.412], [5.28, 3.132, 17.917], [10.367, 0.394, 16.718], [8.555, 8.636, 14.491], [10.269, 7.176, 14.507], [8.282, 6.085, 12.756], [2.454, 7.605, 15.431], [6.242, 4.752, 16.172], [10.241, 9.6, 18.683], [3.703, 10.191, 14.91], [8.535, 9.432, 16.551], [1.604, 0.322, 13.915], [2.094, 9.787, 17.569], [8.786, 4.085, 20.772], [1.504, 1.834, 20.618], [5.482, 0.83, 13.951]]}, "run_times": ["melt and quench of 2 cells with the learned potential PET-MAD, 64 runs (167 atoms): 2,707 to 6,148 s each on 4 vCPUs (AMD EPYC, Intel Xeon).", "r²SCAN relaxation in VASP, 127 runs (167 atoms): 1,610 to 22,745 s each on 16 vCPUs (AMD EPYC, Intel Xeon).", "HSE06 single point in VASP, 4 runs (167 atoms): 1,684 to 2,945 s each on 16 vCPUs (AMD EPYC, Intel Xeon).", "r²SCAN relaxation in VASP, with no result as it passed its time limit: 24,004 s on 16 vCPUs (Intel Xeon)."]}